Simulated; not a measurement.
{"formula": "Na3Ba3SbAs2", "space_group": "P-62m", "property": "electric field gradients and quadrupole couplings", "method": {"name": "r²SCAN+rVV10", "program": "dft", "known_error": "In our tests on 74 crystals, 83 quadrupole couplings of various elements lay typically 10% from the measured ones, and within 25% four times in five, though small ones can be far off."}, "notes": ["The gradients are for atoms at rest. Vzz is the tensor's principal value of largest size. A coupling is the size of eQVzz/h, for the isotope's tabulated quadrupole moment Q (Stone, IAEA, INDC(NDS)-0833, 2021).", "Spin–orbit coupling is left out, which can move the gradients at and beside Sb. In our tests it moved some heavy elements' by next to nothing, and Bi's in Bi₂Se₃ by over half.", "The remaining notes are on the crystal's structure and ground state.", "The gap in r²SCAN+rVV10 is typically 20 to 30% too narrow, by our tests."], "values": {"sites": {"Na": {"Vzz_1e21_V_per_m2": -0.37, "asymmetry": 0.21, "isotope": "23Na", "quadrupole_coupling_size_MHz": 0.919, "highest_NQR_line_MHz": 0.463}, "Ba": {"Vzz_1e21_V_per_m2": 11.4, "asymmetry": 0.1, "isotope": "137Ba", "quadrupole_coupling_size_MHz": 64.8, "highest_NQR_line_MHz": 32.5}, "Sb": {"Vzz_1e21_V_per_m2": -5.69, "asymmetry": 0.0, "isotope": "121Sb", "quadrupole_coupling_size_MHz": 74.7, "highest_NQR_line_MHz": 22.4}, "As": {"Vzz_1e21_V_per_m2": -3.3, "asymmetry": 0.0, "Vzz_axis": "along c", "isotope": "75As", "quadrupole_coupling_size_MHz": 24.8, "highest_NQR_line_MHz": 12.4}}}, "structure": {"cell": {"a": 8.175, "c": 4.862}, "sites": [["Na", "3f", 0.2481, 0, 0], ["Ba", "3g", 0.5704, 0, 0.5], ["Sb", "1b", 0, 0, 0.5], ["As", "2c", "1/3", "2/3", 0]], "relaxed_in": "r²SCAN+rVV10", "starting_structure": "a calculated one from the Open Quantum Materials Database"}, "ground_state": {"method": "r²SCAN+rVV10", "program": "dft", "energy_above_hull_meV_per_atom": 1, "magnetic_order": "none"}, "notes_on_the_results": {"notes": ["By Löwdin's projections, As's p orbital along the axis of Vzz holds 1.39 electrons, and the two across it 1.41 each on average. These counts move charge from anions to cations, so they compare only between sites with like neighbours, and to about 0.03 electron. In our tests an imbalance of under 0.2 electron followed the gradient poorly."]}, "run_times": {"this_property": ["r²SCAN+rVV10 single point with electric field gradients (9 atoms, 200 k-points): 27 s on 4 vCPUs (Intel Xeon).", "r²SCAN+rVV10 single point (9 atoms, 200 k-points): 38 s on 4 vCPUs (Intel Xeon).", "Together these used 4.3 vCPU-minutes."]}}